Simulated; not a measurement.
{"formula": "MnFe4Si3", "space_group": "Amm2", "property": "magnetic moments under pressure", "method": {"name": "r²SCAN, from cells of slightly less and more volume with the shape and atoms relaxed, at 0 K", "program": "dft", "known_error": "In our tests of r²SCAN on three strongly magnetic metals, the net moment's fall with pressure was within 12% of the measured one in two of them, but three times too small in YFe₂, and in 29 crystals whose d ln m/d ln V was 1 or more, another meta-GGA found no magnetic order in half, and typically differed by a factor of two in the rest."}, "notes": ["The remaining notes are on the crystal's structure and ground state.", "r²SCAN puts the magnetic metals Cr, Fe and Co too low in energy beside many of their compounds, so one that has been made can seem unstable, most of all where that element is among its competing phases.", "r²SCAN can give a metal moments that are too large, or that the real one lacks, and can choose the wrong order."], "caution": "Some of these results are doubtful; see the notes after them.", "structure": {"cell": {"a": 4.657, "b": 11.616, "c": 6.865}, "sites": [["Mn", "4d", 0, 0.1154, 0], ["Fe", "2a", 0, 0, 0.3623], ["Fe", "2b", 0.5, 0, 0.8619], ["Fe", "4e", 0.5, 0.1156, 0.2344], ["Fe", "8f", 0.2491, 0.17, 0.6163], ["Si", "2a", 0, 0, 0.7073], ["Si", "2b", 0.5, 0, 0.5132], ["Si", "4d", 0, 0.198, 0.3204], ["Si", "4e", 0.5, 0.1977, 0.9156]], "relaxed_in": "r²SCAN", "starting_structure": "a calculated one from the Materials Project"}, "values": {"log_moment_slope_with_log_volume": null, "hydrostatic_bulk_modulus_GPa": null}, "ground_state": {"method": "r²SCAN", "program": "dft", "energy_above_hull_meV_per_atom": 15, "magnetic_order": "ferromagnetic", "kind_of_order_is_decided_in_this_method": false}, "notes_on_the_results": {"notes": ["Under pressure the cell's shape doesn't follow smoothly, so the numbers that follow may be far off, and don't count as results. With 2% less and more volume (steps of 0.02 in ln V), and the shape and atoms relaxed, in the same magnetic order, the pressure changes by +4.17 and −3.76 GPa, which is a bulk modulus of 198 GPa. Each 1% of volume changes a by 0.43%, b by 0.47% and c by 0.10%. The integral of the spin density's size, which is 1.55 μB per atom, changes by −1.92% when squeezed and by +1.93% when stretched, so d ln m/d ln V is 0.96. The net moment changes by −0.180 and +0.181 μB per formula unit.", "Its elastic constants didn't settle whether the structure is mechanically stable, and these results are for it with its symmetry kept.", "The remaining notes are on the crystal's structure and ground state.", "The magnetic order is undecided, since the lowest states are too close to rank with confidence."]}, "run_times": {"this_property": ["r²SCAN relaxation in a fixed cell, 8 runs (16 atoms, 480 k-points, spin-polarised): from 92 s (5 steps) to 3.2 min (7 steps) on 16 vCPUs (AMD EPYC), summing to 17 min."]}}